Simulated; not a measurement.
{"formula": "MgCoMn3O8", "space_group": "Cm", "property": "refractive index and optical absorption", "method": {"name": "r²SCAN+U by independent particles, moved to HSE06's gap, without excitons, local fields, phonons or spin–orbit coupling", "program": "dft", "known_error": "We have no test on magnets, and in our tests on 54 other crystals with direct gaps over 1.2 eV, it missed the refractive index measured below the gap by 3% on average."}, "notes": ["Those differ slightly, which adds to the error of any difference between the runs, and can by itself fail a check.", "In a magnet one shift for all transitions is crude, and those within an ion's own shell, which colour many such crystals, are missing.", "The onsets share the error of HSE06's gap. In our tests on 44 magnetic insulators of 3d metals, HSE06 missed the measured gap, mostly an edge of absorption, by 0.7 eV on average, and was usually too wide.", "Coordinates of k are in the reciprocal axes of the conventional cell.", "The remaining notes are on the crystal's structure and ground state.", "In our tests on oxides, the gap in r²SCAN with a U missed measured ones by 0.5 eV on average, and was about as often too wide as too narrow.", "r²SCAN+U can choose the wrong magnetic order, or give one to a crystal that really has none."], "structure": {"cell": {"a": 10.368, "b": 5.759, "c": 5.913, "beta": 127.12}, "sites": [["Mg", "2a", 0, 0, 0], ["Co", "2a", 0.3801, 0, 0.6233], ["Mn", "2a", 0.3798, 0, 0.1301], ["Mn", "4b", 0.1254, 0.2547, 0.6204], ["O", "2a", 0.1402, 0, 0.8617], ["O", "2a", 0.1315, 0, 0.4132], ["O", "2a", 0.6261, 0, 0.8254], ["O", "2a", 0.6108, 0, 0.3874], ["O", "4b", 0.3592, 0.2288, 0.8691], ["O", "4b", 0.4007, 0.2262, 0.3754]], "relaxed_in": "r²SCAN+U (U = 2.3 eV on Co and 1.7 eV on Mn)", "starting_structure": "a calculated one from the Materials Project"}, "values": {"refractive_index_at_long_wavelengths": 2.36, "electronic_permittivity": 5.59, "refractive_index_at_589_nm": 2.73, "refractive_index_at_589_nm_by_polarisation": {"at 53° from c": 2.69, "along b": 2.71, "at 15° from a": 2.79}, "birefringence_at_long_wavelengths": 0.099, "birefringence_at_589_nm": 0.1, "abbe_number": null, "onset_of_direct_absorption_at_1_per_μm_eV": 1.99, "onset_above_band_gap_eV": 0.13, "onset_of_direct_absorption_at_10_per_μm_eV": 3.24, "direct_absorption_at_589_nm_per_μm": 2.7, "efficiency_of_an_ideal_solar_cell_0.5_μm_thick_by_direct_absorption_percent": 21.7}, "ground_state": {"method": "r²SCAN+U", "program": "dft", "energy_above_hull_meV_per_atom": 70, "magnetic_order": "ferrimagnetic"}, "notes_on_the_results": {"notes": ["Every transition is moved up by 0.76 eV, which makes the least direct gap 1.91 eV, as in HSE06. The band gap in HSE06 is 1.86 eV, and without phonons nothing is absorbed between the two.", "The transition across r²SCAN+U's least direct gap, at the zone-boundary point k = (0.5, 0.5, −0.5), is weak: its Kane energy 2|p|²/m is 0.14 eV, as a mean over polarisations. The first transition at that point whose mean Kane energy is 1 eV or more lies 2.16 eV higher.", "Some polarisation reaches 1 per μm at 1.94 eV, and at 2.08 eV all of them do, a spread of 0.14 eV. The first polarisation lies along b and the last nearly perpendicular to the bc plane, 90° apart.", "Up to 9 eV, the mean ε₂, smoothed by 0.1 eV, has peaks of 1.6 at 2.4 eV, 6.8 at 5.3 eV and 5.8 at 6.9 eV.", "Light of 589 nm lies above the direct gap, so the index there is the real part of a complex one, which we haven't tested and which can change fast with the wavelength. The mean index doesn't rise from 656 nm to 486, where it is 2.61 and 2.56, so it has no Abbe number.", "The mean indices, the absorption, its onsets and the efficiency are from n and k averaged over the three principal polarisations, whose permittivities are the eigenvalues of the complex tensor. The electronic permittivity is the mean of those eigenvalues in the static limit, and so needn't be the mean index squared. At 589 nm the three polarisations have indices of 2.71, 2.71 and 2.78, and coefficients 4πk/λ of 2.7, 1.5 and 4.1 per μm. The principal polarisations aren't all linear here, so their indices differ from those of linear ones, which give the birefringence. The onsets that are given for single polarisations are for linear ones, which needn't be these. Where the polarisations differ much, a real film or powder can be far from their mean, depending on its grains' size and orientation.", "Sunlight (AM1.5G) offers 18.0 mA/cm² above the band gap of 1.86 eV, of which a film 500 nm thick on a mirror, with no reflection at its front, absorbs 15.2 by direct transitions. With only the radiative loss of a perfect absorber with that gap, a film's efficiency would be 21.7%.", "The remaining notes are on the crystal's structure and ground state.", "The crystal's structure is within 0.1 Å of space group R3m."]}, "run_times": {"this_property": ["HSE06 single point with band energies (13 atoms, 48 k-points, bands at 3 k-points, spin-polarised): 98 s on 16 vCPUs (Intel Xeon).", "PBEsol+U single point (13 atoms, 16 k-points, spin-polarised): 14 s on 4 vCPUs (Intel Xeon).", "PBEsol+U single point, 5 runs (13 atoms, 16 k-points, spin-polarised): 12 to 17 s each on 16 vCPUs (Intel Xeon), summing to 68 s.", "PBEsol+U search for the lowest filling of the orbitals (13 atoms, 16 k-points, spin-polarised, light settings): 82 s on 4 vCPUs (Intel Xeon).", "HSE06 single point with band energies (13 atoms, 48 k-points, bands at 4 k-points, spin-polarised): 4.5 min on 16 vCPUs (Intel Xeon).", "r²SCAN+U single point with independent-particle optics, 2 runs (13 atoms, 294 k-points, spin-polarised): 2.0 min (1 k-point for the optics, 37 empty bands) and 11 min (54 empty bands, k·p interpolation between the k-points) on 16 vCPUs (Intel Xeon).", "Together these used 5.6 vCPU-hours."]}}